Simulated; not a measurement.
{"formula": "Tl3(CO3)F", "space_group": "P6_3/m", "property": "Bader charges", "method": {"name": "r²SCAN, with Bader's analysis of the density", "program": "our DFT code", "known_error": "In our tests on over 100 crystals, our DFT code's and VASP's mean charges of an element differed by 0.01 e in the median, and by about 0.3 e at most, in perchlorates, where our DFT code's match a calculation with all the electrons."}, "notes": ["A Bader charge is not an oxidation state: in a salt it's usually smaller, and in an alloy it also counts how the atoms share the space.", "Our own script averages the atoms' charges, and gives any maximum of the density on a bond between two like atoms of a non-metal or metalloid to those atoms.", "The values leave out spin–orbit coupling.", "The remaining notes are on the crystal's structure and ground state.", "The gap in r²SCAN is typically 20 to 30% too narrow, by our tests.", "With spin–orbit coupling a gap in r²SCAN is usually too narrow, so it needn't be nearer the real one than the gap without."], "values": {"mean_charges_e": {"Tl": 0.79, "C": 2.31, "O": -1.29, "F": -0.81}, "mean_basin_volumes_Å3": {"Tl": 28.2, "C": 3.5, "O": 15.0, "F": 13.7}}, "structure": {"cell": {"a": 7.516, "c": 6.011}, "sites": [["Tl", "6h", 0.3367, 0.0848, 0.25], ["C", "2c", "1/3", "2/3", 0.25], ["O", "6h", 0.1732, 0.6879, 0.25], ["F", "2b", 0, 0, 0]], "relaxed_in": "r²SCAN", "starting_structure": "a calculated one from the Materials Project"}, "ground_state": {"method": "r²SCAN", "program": "our DFT code", "energy_above_hull_meV_per_atom": 6, "magnetic_order": "none"}, "notes_on_the_results": {"notes": ["The remaining notes are on the crystal's structure and ground state.", "The crystal's relaxation began in space group P2_1/m with 16 atoms in the primitive cell, and ended within 0.03 Å of the higher symmetry of space group P6_3/m."]}, "run_times": {"this_property": ["Our DFT code, r²SCAN single point with Bader charges (16 atoms, 120 k-points): 28 s on 4 vCPUs (AMD EPYC)."]}}